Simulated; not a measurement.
{"fragment": "Ni(cyclo[CCHCHCHCH])", "formula": "NiC5H4", "covered_by": "Ni*, 18 in the cell, or 15.6 a nm²", "face": "NiSi₂(111)", "about": "Part of a network of reactions for the thermal atomic layer deposition of NiSi2 on itself. The slab was cut from the crystal at rev-vdW-DF2's lattice (a = 5.437 Å), and is 10.9 Å thick, with its lowest 50% of atoms held and Si outermost. In rev-vdW-DF2 it had the lowest surface energy of 18 endings of 9 low-index faces that aren't polar, each in its smallest cell, at chemical potentials midway between those of the film's equilibria with its two neighbouring solids. In rev-vdW-DF2's tests of this slab with Cl, CO and an adatom, a finer k-mesh than the energies' moved an energy of adsorption by up to 0.02 eV (2.5%), a wider cell (where the site was the same) by 0.009 eV (1.1%), and more held layers by 0.01 eV (1.2%), where the percentages are of those energies' mean size.", "method": "Plane-wave PAW DFT in our DFT code. rev-vdW-DF2 made the structures and vibrations, from starts that learned potentials proposed, and r²SCAN+rVV10, optB88-vdW and RPBE are single points on those structures. optB88-vdW is close kin to rev-vdW-DF2, so their agreement shows little. RPBE has no dispersion, so it binds large fragments too weakly, to the slab and to each other. A star marks what is adsorbed. Energies are electronic, with no zero-point energy unless they say so. PET-MAD ran with D3 dispersion. The slab is Ni36Si72, with its lowest 54 atoms held, in a cell of 1.15 nm² by 30 Å, with a dipole correction. Its k-mesh is 2×2 shifted for structures and 3×3 shifted for energies, which are extrapolated from a Gaussian smearing of 0.2 eV. Each energy had a search for lower electronic states. rev-vdW-DF2's also tested for a magnet, and the other methods have spin only where it found one. But r²SCAN+rVV10, which favours magnets, was tried with spin on this layer in any case. In a bond or a structure the slab's atoms are marked (s) and the layer's (l), and z is from the slab's highest atom under the layer alone. Atoms count as bonded within 1.22 times the sum of their covalent radii plus 0.1 Å, and hollows of different stacking aren't told apart. Wavenumbers are with the slab held still, so by the reduced mass the stretch of a bond to one of its atoms is too low, by up to about half where that atom is much the lighter. The layer is held still too, so the stretch of a heavy atom's bond to one of its light atoms can be several times too low. The layer serves as the surface. Its atoms stay near their places in the lowest arrangement found in which all touch the slab, and none of the slab's moves by over about 1.8 Å. Each energy is taken against that layer alone. Whatever the equation names is added to the whole layer. Whether such a layer would form, or last at a process's temperature, isn't tested here.", "the_layer_alone_in_rev-vdW-DF2": {"copies_by_their_bonds": {"Ni to 3 Ni and 4 Si": 9, "Ni to 1 Ni and 3 Si": 9}, "contacts_of_bonding_length_between_copies": {"Ni–Ni": 27}, "it_rebuilds_the_face": "It moves atoms of the slab by up to about 1.4 Å."}, "known_errors": ["Against 9 binding energies of H, O and small molecules on Ru, Rh and Ir, derived from measurements, the mean absolute error was 0.33 eV (29% of the mean size) in rev-vdW-DF2, 0.49 (43%) in r²SCAN+rVV10, 0.33 (29%) in optB88-vdW and 0.29 (25%) in RPBE. In rev-vdW-DF2, all of them were too strong. RPBE's error is mostly that of NH₃ and two alkanes, which it binds too weakly or not at all. In rev-vdW-DF2, 7 differences between them of over 0.2 eV (0.61 on average) were 25% off, and 100% had the right sign. So rev-vdW-DF2 missed our pass mark (0.2 eV and 25%, with differences under 50% off and 85% right in sign). Trends between faces are barely tested. No measured case had a halogen, a precursor or a large ligand, or was on Mo or a compound.", "In all 26 whole reactions that were checked against tabulated enthalpies (of metal halides, carbonyls and RuO₄), all four methods put the way from the gaseous precursor to the film too far uphill, by a mean 1.6 to 1.9 eV a molecule (47% to 57% of the mean size). Their spread doesn't show this error, and how it's shared among the steps is unknown.", "That check is of clean faces. Among spectators only two values were checked, water's binding among O on Ru and CO's barrier to burning among O on Rh (with 0.44 of a layer, against the measured 0.5), and the mean absolute error was 0.18 eV (20% of the mean size) in rev-vdW-DF2, 0.33 (37%) in r²SCAN+rVV10, 0.18 (21%) in optB88-vdW and 0.27 (30%) in RPBE. These are too few for a pass.", "A lower arrangement may exist. A fragment that is no step's reactant has seldom had such a start.", "Of 161 random states and tops on covered faces, a search twice as long from another seed found one lower by over 0.1 eV for 29 (18%), by 1.12 eV at most, and only a higher one for 25. It found one for 1 of the 2 that had none.", "In 14 random cases with no spin in the narrower cells, VASP's r²SCAN+rVV10 gave the saddles' heights over their two ends within 0.008 eV of this program's on average (1.0% of their mean size), and 0.04 eV at worst."], "search": "The learned potential PET-MAD relaxed 112 starts, and then 96 changes to the lowest. Another learned potential relaxed the lowest again, with more starts. DFT relaxed 4 of the proposed structures.", "reaction": "Ni(solid) + 5 CH4(g) → Ni(cyclo[CCHCHCHCH])* + 8 H2(g)", "its_energy_eV": {"covered": {"rev-vdW-DF2": 5.45, "r²SCAN+rVV10": 6.1, "optB88-vdW": 5.53, "RPBE": 7.02, "range": "1.57 eV, 26% of their mean size (0.65 eV without RPBE)", "signs": "agree"}, "clean": {"rev-vdW-DF2": 5.03, "r²SCAN+rVV10": 5.65, "optB88-vdW": 5.0, "RPBE": 6.26}}, "rise_from_the_clean_face_eV": {"rev-vdW-DF2": 0.42, "r²SCAN+rVV10": 0.45, "optB88-vdW": 0.52, "RPBE": 0.76, "range": "0.34 eV, 63% of their mean size (0.10 eV without RPBE)", "signs": "agree"}, "in_rev-vdW-DF2": {"bonded": "Ni to 4 Ni and 2 Si; C to 1 Ni (×3)", "bonded_on_the_clean_face": "Ni to 1 Ni and 2 Si; C to 1 Si", "bonds_to_the_slab_Å": {"Ni1–Ni(l)": [2.38, 2.38, 2.54, 2.54], "Ni1–Si(s)": [2.52, 2.52], "C2–Ni(l)": [1.91], "C3–Ni(l)": [2.09], "C9–Ni(l)": [2.09]}, "own_bonds_Å": {"C2–C3": 1.46, "Ni1–C5": 2.09, "C3–C5": 1.45, "Ni1–C7": 2.09, "C5–C7": 1.42, "C2–C9": 1.46, "C7–C9": 1.46}, "bader_charge_e": -0.45, "bader_charges_e": {"Ni1": 0.14, "C2": -0.26, "C3": -0.15, "C5": -0.13, "C7": -0.13, "C9": -0.15}, "work_function_eV": {"the_layer_alone": 4.96, "with_it": 4.56}, "wavenumbers_cm-1": "91 144 149 180 186 210 294 306 349 582 589 654 702 767 782 823 841 966 967 1021 1042 1101 1227 1255 1317 1365 3055 3055 3098 3111", "structure_Å": "Ni1 0.00 0.00 1.72; C2 2.69 1.55 1.95; C3 2.62 0.17 2.42; H4 3.52 -0.44 2.55; C5 1.44 0.01 3.24; H6 1.26 -0.83 3.91; C7 0.72 1.24 3.24; H8 -0.09 1.51 3.92; C9 1.46 2.19 2.42; H10 1.38 3.27 2.55; Si(s) -1.70 1.22 0.32; Si(s) 0.21 -2.08 0.32; Ni(l) 0.13 0.07 -0.65; Ni(l) -1.79 -1.03 0.53; Ni(l) 2.13 -0.87 0.67; Ni(l) 0.31 2.28 0.66; Ni(l) 3.92 2.26 0.67"}, "notes": ["Ni(cyclo[CCHCHCHCH])* is bound differently on the clean face (Ni to 1 Ni and 2 Si; C to 1 Si), so the two faces' values are of unlike states."], "doubts": ["Some of these results are doubtful; see the notes after them."], "notes_on_the_results": {"doubts": ["In rev-vdW-DF2 2 of 5 starts of Ni(cyclo[CCHCHCHCH])* on the clean face didn't stay as they were. The lowest of those became Ni* + cyclo[CCHCHCHCH]*, 0.54 eV above the given state, which may be short-lived."]}, "run_times": ["a search for a fragment's layers with the learned potential PET-MAD (135 atoms): 3,081 s on 16 vCPUs (AMD EPYC).", "anneals by molecular dynamics, and relaxations with a learned potential, and not DFT (126 atoms): 50 s on one shared H100.", "relaxations with a learned potential, and not DFT, 2 runs (126 to 136 atoms): 1 to 14 s each on one shared H100.", "rev-vdW-DF2 relaxation of a slab in our DFT code, 7 runs (126 to 136 atoms): 175 to 400 s each on 16 vCPUs (AMD EPYC, Intel Xeon).", "rev-vdW-DF2 single point on a slab in our DFT code, with a search for lower electronic states, 4 runs (126 to 136 atoms): 41 to 895 s each on 16 vCPUs (AMD EPYC, Intel Xeon).", "a search for a fragment's poses with the learned potential PET-MAD (136 atoms): 1,350 s on 16 vCPUs (Intel Xeon).", "r²SCAN+rVV10 single point on a slab in our DFT code, with a search for lower electronic states, 2 runs (126 to 136 atoms): 354 to 452 s each on 16 vCPUs (AMD EPYC, Intel Xeon).", "optB88-vdW single point on a slab in our DFT code, with a search for lower electronic states, 2 runs (126 to 136 atoms): 94 to 110 s each on 16 vCPUs (Intel Xeon).", "RPBE single point on a slab in our DFT code, with a search for lower electronic states, 2 runs (126 to 136 atoms): 60 to 63 s each on 16 vCPUs (AMD EPYC, Intel Xeon).", "r²SCAN+rVV10 single point on a slab in our DFT code, with a search for lower electronic states, 2 runs (126 to 136 atoms): 700 to 729 s each on 32 vCPUs (AMD EPYC, Intel Xeon).", "rev-vdW-DF2 force constants of an adsorbate by finite differences in our DFT code, 2 runs (136 atoms): 740 to 954 s each on 16 vCPUs (AMD EPYC, Intel Xeon)."]}